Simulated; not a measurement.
{"formula": "Ta5MnFe4", "space_group": "P4/mmm", "property": "plasma frequency and Fermi velocity", "method": {"name": "r²SCAN", "program": "The DFT code and BoltzTraP2 26.3.1", "known_error": "In our tests on 28 metals, its plasma frequencies missed the measured ones by 13% in the median and were mostly too high, most of all in the magnets Fe and FeSn, at 1.7 and 2.6 times the measured."}, "notes": ["BoltzTraP2 interpolated the bands from 6262 irreducible k-points. The sums over the Fermi surface are at 300 K, without spin–orbit coupling. The plasma frequency is Drude's, unscreened. All electrons are taken to have one mean free path λ, which isn't calculated. Correlations that make electrons heavier are left out.", "These are the figures of the magnetic order that is given, and can change much with that order.", "The remaining notes are on the crystal's structure and ground state.", "r²SCAN puts the magnetic metals Cr, Fe and Co too low in energy beside many of their compounds, so one that has been made can seem unstable, most of all where that element is among its competing phases.", "r²SCAN can give a metal moments that are too large, or that the real one lacks, and can choose the wrong order."], "structure": {"cell": {"a": 3.056, "c": 15.31}, "sites": [["Ta", "1a", 0, 0, 0], ["Ta", "2g", 0, 0, 0.2005], ["Ta", "2g", 0, 0, 0.4009], ["Mn", "1d", 0.5, 0.5, 0.5], ["Fe", "2h", 0.5, 0.5, 0.1004], ["Fe", "2h", 0.5, 0.5, 0.3016]], "relaxed_in": "r²SCAN", "starting_structure": "a calculated one from the Alexandria database"}, "values": {"plasma_frequency_eV": 4.36, "rms_fermi_velocity_1e5_m_per_s": 4.28, "resistivity_times_mean_free_path_1e-16_ohm_m2": 11.8, "lowest_plasma_frequency_eV": 3.72, "highest_plasma_frequency_eV": 4.65, "resistivity_times_mean_free_path_along_best_axis_1e-16_ohm_m2": 10.4, "resistivity_times_mean_free_path_along_worst_axis_1e-16_ohm_m2": 15.9, "spin_polarisation_of_current_percent": 44}, "ground_state": {"method": "r²SCAN", "program": "dft", "energy_above_hull_meV_per_atom": 38, "magnetic_order": "ferromagnetic"}, "notes_on_the_results": {"notes": ["The plasma frequency is 4.65 eV in the ab plane and 3.72 along c, with a root mean square of 4.36.", "The resistivity times λ is 10.4 × 10⁻¹⁶ Ω m² in the ab plane and 15.9 along c, with a harmonic mean of 11.8.", "The mean plasma frequency is 3.70 eV for the majority spin and 2.31 eV for the minority spin, which add in squares. In these sums the two spins have 0.47 and 0.10 states per eV and atom, with root-mean-square velocities of 4.00 and 5.44 × 10⁵ m/s. With one relaxation time, the current's spin polarisation is 44%, in favour of the majority spin."]}, "run_times": {"this_property": ["r²SCAN single point with band energies, 27 runs (10 atoms, 676 k-points, spin-polarised): from 18 s (bands at 63 k-points) to 55 s (bands at 320 k-points) on 16 vCPUs, summing to 13 min.", "BoltzTraP2, band interpolation and Boltzmann transport, 5 runs (10 atoms, 16 bands): from 6 s (63 irreducible k-points) to 54 s (2,384 irreducible k-points) on 4 vCPUs (AMD EPYC), summing to 89 s.", "BoltzTraP2, band interpolation and Boltzmann transport (10 atoms, 16 bands, 6,262 irreducible k-points): 2.9 min on 32 vCPUs (Intel Xeon).", "Together these used 5.2 vCPU-hours."]}}